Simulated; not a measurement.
{"formula": "LaPtCuSn2", "space_group": "P4/nmm", "property": "Mössbauer parameters", "of": {"nucleus": "119Sn"}, "method": {"name": "r²SCAN", "program": "dft", "known_error": "In our tests its isomer shifts missed 27 measured ones by 0.12 mm/s on average, and its splittings were typically a quarter off, and too large for tin(II)."}, "notes": ["The parameters are for atoms at rest. Velocities are for the γ ray of 23.87 keV. The splitting has the sign of eQVzz, for the excited level's tabulated quadrupole moment Q of −132 mb (Stone, IAEA, INDC(NDS)-0833, 2021). A site's number counts its element's sites in the structure's order.", "The isomer shift is against CaSnO₃ or SnO₂, from the density at the nucleus by a straight line that is fitted to the measured shifts of 27 sites. How well it ranks similar crystals hasn't been tested.", "Spin–orbit coupling is left out, which can move the gradients at and beside Pt and Sn. In our tests it moved some heavy elements' by next to nothing, and Bi's in Bi₂Se₃ by over half."], "values": {"sites": {"Sn1": {"isomer_shift_mm_per_s": 1.6, "quadrupole_splitting_mm_per_s": 0.88, "Vzz_1e21_V_per_m2": -10.6, "asymmetry": 0, "Vzz_axis": "along c"}, "Sn2": {"isomer_shift_mm_per_s": 1.7, "quadrupole_splitting_mm_per_s": -0.23, "Vzz_1e21_V_per_m2": 2.79, "asymmetry": 0, "Vzz_axis": "along c (towards a neighbouring Pt)"}}, "mean_isomer_shift_mm_per_s": 1.65}, "structure": {"origin_choice": 2, "cell": {"a": 4.522, "c": 10.839}, "sites": [["La", "2c", 0.25, 0.25, 0.2395], ["Pt", "2c", 0.25, 0.25, 0.633], ["Cu", "2a", 0.75, 0.25, 0], ["Sn", "2b", 0.75, 0.25, 0.5], ["Sn", "2c", 0.25, 0.25, 0.8769]], "relaxed_in": "r²SCAN", "starting_structure": "a calculated one from the Open Quantum Materials Database"}, "ground_state": {"method": "r²SCAN", "program": "dft", "energy_above_hull_meV_per_atom": 1, "magnetic_order": "none"}, "notes_on_the_results": {"notes": ["By Löwdin's projections, Sn1's valence shell holds 1.37 s and 2.78 p electrons, of which the p orbital along the axis of Vzz holds 1.05 electrons, and the two across it 0.86 each on average; Sn2's valence shell holds 1.45 s and 3.24 p electrons, of which the p orbital along the axis of Vzz holds 1.03 electrons, and the two across it 1.10 each on average. These counts move charge from anions to cations, so they compare only between sites with like neighbours, and to about 0.03 electron. In our tests an imbalance of under 0.2 electron followed the gradient poorly. In a few test crystals an s electron was worth about +3.6 mm/s of shift, and a p electron −0.4."]}, "run_times": {"this_property": ["r²SCAN single point with electric field gradients (10 atoms, 1,800 k-points): 13 s on 16 vCPUs (AMD EPYC).", "r²SCAN single point with electric field gradients (10 atoms, 784 k-points): 58 s on 4 vCPUs (Intel Xeon).", "r²SCAN single point (10 atoms, 384 k-points): 48 s on 4 vCPUs (Intel Xeon).", "Together these used 11 vCPU-minutes."]}}